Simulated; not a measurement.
{"guest": "I", "face": "δ-Ni₂Si(100)", "about": "I in place of Ni, from the face inwards. That bears on whether it gathers at the face of a growing film of Ni2Si, or is buried in it. The face was cut from the crystal with a = 5.02, b = 3.71, c = 7.04 Å, with Ni outermost.", "method": "Plane-wave PAW DFT in VASP 6.6.1, with its usual datasets at 450 eV. rev-vdW-DF2 made the structures, from the proposals of the learned potential PET-MAD. RPBE, BEEF-vdW and r²SCAN+rVV10 are single points on those, with all lengths scaled to each one's own lattice. The face is an ideal one, in a small cell with no other defect, and energies are electronic unless they say otherwise. The slab is Ni40Si20, 11.9 Å thick with its lowest 24 atoms held, in a cell of 0.52 nm² by 25.6 Å. Its k-mesh is 3×3 for structures and 4×5 shifted for energies, which are extrapolated from a Gaussian smearing of 0.2 eV, and have a dipole correction. The slab's runs have no spin, and each state was tested for a magnet from one start in rev-vdW-DF2. As the clean slab relaxed, an atom moved by 0.44 Å from the ideal cut. Against rev-vdW-DF2's, lengths are +1.2% in RPBE, +0.7% in BEEF-vdW, -0.9% in r²SCAN+rVV10. The guest is counted from HI less ½ H2, in the gas, and the atom that it replaces from ferromagnetic solid Ni, which needn't be in equilibrium with this compound.", "search": "One Ni atom was replaced in each of 4 of its planes, which belong to 2 unlike sublattices. Energies are compared within each. At each site, PET-MAD relaxed 32 starts up to 1.5 Å off the site, and DFT the lowest one or two that stayed within 2.4 Å of it and left the other atoms on theirs. Any structure in which whole planes of the film had slid was set aside, even if lower, since these values are for the unfaulted film. The guest may be lower between the atoms, on top of the face, or where a neighbour has filled the site, none of which is sought here, and nor is any barrier.", "known_errors": ["Our check against measurements, mostly quoted ones, had only lone atoms in pure metals, with no halogen and only two on a lattice site. It added the interstitials' zero-point energies. For the deepest H's energy against the enthalpy of solution in the bulk, in 14 cases (H), rev-vdW-DF2 was off by a mean 0.11 eV (24% of their mean size), and by 21% in the changes between them, which met our mark. The first figure is 42% in RPBE, 52% in BEEF-vdW and 23% in r²SCAN+rVV10. For the face's state against the deepest, beside the enthalpy of segregation, in 15 cases (C, S, Si and H), rev-vdW-DF2 was off by a mean 0.29 eV (23% of their mean size), and by 56% in the changes between them, which missed our mark. The first figure is 25% in RPBE, 25% in BEEF-vdW and 30% in r²SCAN+rVV10. Those on a lattice site were off by 0.70 eV (50%) and 0.75 eV (79%), against measurements that we had marked beforehand as weak.", "In random samples, the differences between a case's states and tops moved by a mean 0.01 eV (1% of their mean size) and at most 0.10 eV, in 174 cases, with two more k-points each way in rev-vdW-DF2. Lone atoms' formation energies then moved by a mean 0.01 eV (1% of their mean size) and at most 0.14 eV, in 171 cases. The Bader charges' grid wasn't tested.", "Our DFT code, a second code with its own datasets, differed on the energies between states and tops by a mean 0.02 eV (1% of their mean size) and at most 0.14 eV, in 122 cases, and in r²SCAN+rVV10 by a mean 0.02 eV (1% of their mean size) and at most 0.15 eV, in 122 cases. It didn't repeat the formation energies.", "On lattice sites, a larger slab moved those differences in rev-vdW-DF2 by a mean 0.11 eV (13% of their mean size) and at most 0.53 eV, in 18 cases, and the formation energies by a mean 0.09 eV (5% of their mean size) and at most 0.59 eV, in 20 cases.", "Between the atoms, a larger slab moved those differences in rev-vdW-DF2 by a mean 0.08 eV (4% of their mean size) and at most 0.37 eV, in 9 cases, and the formation energies by a mean 0.05 eV (4% of their mean size) and at most 0.20 eV, in 9 cases.", "With three times the starts, on the same potential, 1 of 119 states and 1 of 15 tops were new or over 0.05 eV lower."], "sites": [{"site_under_the_outermost_atoms_Å": 0.0, "sublattice": "A", "outcome": "No minimum was found with the guest on that site. DFT's starts ended 3 with the guest over 2.4 Å from the site."}, {"site_under_the_outermost_atoms_Å": 0.7, "sublattice": "B", "outcome": "No minimum was found with the guest on that site. DFT's starts ended 2 with the guest over 2.4 Å from the site."}, {"site_under_the_outermost_atoms_Å": 3.8, "sublattice": "B", "outcome": "No minimum was found with the guest on that site. DFT's starts ended 3 with one of the film's atoms moved by over 1.5 Å."}, {"site_under_the_outermost_atoms_Å": 4.4, "sublattice": "A", "the_guest_lies": "in the site", "formation_energy_eV": {"rev-vdW-DF2": 5.64, "RPBE": 6.17, "BEEF-vdW": 5.95, "r²SCAN+rVV10": 6.58, "range": "0.94 eV, 15% of their mean size", "signs": "agree"}, "in_rev-vdW-DF2": {"move_off_the_site_Å": 0.41, "height_over_the_clean_face's_outermost_atoms_Å": -4.0, "nearest_neighbours_Å": {"Ni": [2.48, 2.55, 2.55, 2.65, 2.79, 2.79, 2.95, 3.01], "Si": [2.76, 2.76, 2.79, 2.79, 2.86]}, "bader_charge_e": 0.01, "largest_move_of_a_film_atom_Å": 0.78, "it_and_its_neighbours_Å": "I 0.00 0.00 -4.00; Ni -2.16 -1.14 -3.57; Ni 0.07 2.11 -2.58; Ni 1.78 -1.13 -2.58; Ni -0.58 -0.31 -1.43; Si 1.57 -1.41 -5.77; Si -0.27 2.10 -5.77; Ni -0.50 -2.41 -5.30; Si -2.14 1.13 -2.63; Ni -2.27 0.95 -5.30; Si -0.27 -2.41 -2.63; Si 2.33 1.23 -2.91; Ni -0.52 -0.27 -6.89; Ni 1.70 0.90 -6.31"}}], "doubts": ["Some of these results are doubtful; see the notes after them."], "notes_on_the_results": {"doubts": ["The clean slab may be a magnet, as its test with spin gave no usable energy.", "The state at 4.4 Å isn't the lowest that was found. A structure with one of the film's atoms moved by over 1.5 Å lies 1.58 eV lower, in rev-vdW-DF2 on the structures' mesh, and such structures weren't sought for themselves."]}, "run_times": ["rev-vdW-DF2 single points on a crystal at several volumes in VASP, 2 runs (1 to 12 atoms): 356 to 1,033 s each on 16 vCPUs (AMD EPYC).", "RPBE single points on a crystal at several volumes in VASP, 2 runs (1 to 12 atoms): 41 to 621 s each on 16 vCPUs (AMD EPYC).", "BEEF-vdW single points on a crystal at several volumes in VASP, 2 runs (1 to 12 atoms): 380 to 1,097 s each on 16 vCPUs (AMD EPYC).", "r²SCAN+rVV10 single points on a crystal at several volumes in VASP, 2 runs (1 to 12 atoms): 106 to 1,146 s each on 16 vCPUs (AMD EPYC).", "a search with the learned potential PET-MAD, 5 runs (60 atoms): 59 to 120 s each on 16 vCPUs (AMD EPYC, Intel Xeon).", "rev-vdW-DF2 relaxation of a slab in VASP, with the learned potential PET-MAD choosing the steps, 12 runs (60 atoms): 583 to 2,952 s each on 16 vCPUs (AMD EPYC, Intel Xeon).", "rev-vdW-DF2 single point on a slab in VASP, with Bader's charges by critic2, 2 runs (60 atoms): 460 to 710 s each on 16 vCPUs (AMD EPYC).", "RPBE, BEEF-vdW and r²SCAN+rVV10 single points on a slab in VASP, 2 runs (60 atoms): 3,356 to 3,426 s each on 16 vCPUs (AMD EPYC, Intel Xeon).", "rev-vdW-DF2 test for spin in VASP, 2 runs (60 atoms): 5,848 to 6,221 s each on 16 vCPUs (AMD EPYC).", "rev-vdW-DF2 relaxation of a molecule, and its single points in four functionals, in VASP, 2 runs (2 atoms): 132 to 291 s each on 16 vCPUs (AMD EPYC, Intel Xeon)."]}